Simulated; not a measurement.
{"formula": "Cr0.25V0.75B", "space_group": "Cmcm", "property": "random alloy", "of": {"alloy": "Cr1-xVxB", "x": 0.75}, "method": {"name": "r²SCAN on a special quasirandom cell of 64 atoms, at 0 K and without the entropy of mixing", "program": "The DFT code, and icet 4.0 for the arrangement", "known_error": "We have no test on such alloys, and in our tests on eight alloys of two metals, the mixing energy missed the measured or fitted one by 17 meV per atom on average, and by 48 in Cu–Au."}, "notes": ["The cell's spins were started in the antiferromagnetic order that was found for CrB. No other start was tried, so a lower state may exist, and a real alloy's spins may be disordered. The mixing energy is taken from each end member's own lowest state, which for VB has no moments.", "The distances are means over each shared site's 7 nearest atoms.", "The formation energy is relative to antiferromagnetic bcc Cr, bcc V and α-rhombohedral B.", "r²SCAN puts the magnetic metals Cr, Fe and Co too low in energy beside many of their compounds, so one that has been made can seem unstable, most of all where that element is among its competing phases. In our tests, the formation energies of CoSb, Co₂P, Zr₂Co, HfCo₂, FeGe, FeSi and Cr₃Si lay about 0.1 to 0.2 eV per atom above measured ones, but those of Pt's alloys with Cr or Fe (CrPt₃, FePt, FePt₃ and Fe₃Pt) lay about as far below."], "structure": {"cell": {"a": 3.003, "b": 7.938, "c": 2.943}, "sites": [[{"Cr": 0.25, "V": 0.75}, "4c", 0, 0.1472, 0.25], ["B", "4c", 0, 0.4366, 0.25]], "relaxed_in": "r²SCAN", "starting_structure": "one between the relaxed CrB and VB, both begun in the structure of CrB, which is a measured one from the Crystallography Open Database"}, "values": {"mixing_energy_meV_per_atom": 1.6, "interaction_parameter_eV_per_shared_site": 0.017, "formation_energy_eV_per_atom": -0.791, "net_spin_moment_μB_per_atom": 0.0, "density_g_per_cm3": 5.87, "volume_Å3_per_atom": 8.77, "volume_above_vegards_law_percent": -0.2, "mean_nearest_neighbour_distances_Å": {"Cr–B": 2.22, "V–B": 2.23}}, "ground_state": {"method": "r²SCAN", "program": "dft", "energy_above_hull_meV_per_atom": 2}, "notes_on_the_results": {"notes": ["The mixing energy takes the end members on the cell's own k-points, and would be 1.5 meV per atom with them on their usual meshes. In our tests on small cells of metals, the k-points left errors of up to 4 meV per atom in the mixing energy.", "The cell ended with next to no moment.", "The structure is the supercell's average, in CrB's symmetry, and the atoms lie up to 0.03 Å from its sites. A learned potential took the relaxation's first steps, and DFT finished it.", "Another structure of this formula, one built by analogy with a form of TiTa₃B₄, in space group Pmm2, lies 3 meV per atom below the crystal, which counts as a tie, and has nearly the same volume."]}, "run_times": {"this_property": ["r²SCAN single point, 16 runs: from 6 s (4 atoms, 270 k-points, spin-polarised) to 18 s (8 atoms, 640 k-points, spin-polarised, light settings) on 4 vCPUs (AMD EPYC), summing to 2.9 min.", "r²SCAN single point, 8 runs (8 atoms, spin-polarised): from 5 s (720 k-points, light settings) to 24 s (3,456 k-points) on 16 vCPUs, summing to 79 s.", "r²SCAN relaxation, 2 runs (4 atoms, 1,200 k-points): 9 s (6 steps) and 20 s (9 steps) on 4 vCPUs (AMD EPYC).", "r²SCAN relaxation, 6 runs: from 9 s (4 atoms, 6,912 k-points, 7 steps) to 35 s (8 atoms, 486 k-points, spin-polarised, 9 steps) on 16 vCPUs, summing to 2.0 min.", "r²SCAN single point with band energies (8 atoms, 3,456 k-points, bands at 873 k-points, spin-polarised): 27 s on 16 vCPUs (AMD EPYC).", "The learned potential PET-OMat, first guess at the structure, which DFT may not use (4 atoms): 13 s on 4 vCPUs (AMD EPYC).", "r²SCAN single point, 11 runs: from 8 s (4 atoms, 240 k-points, spin-polarised) to 35 s (4 atoms, 2,880 k-points) on 4 vCPUs (Intel Xeon), summing to 2.4 min.", "r²SCAN single point, 4 runs: from 5 s (8 atoms, 640 k-points, spin-polarised, light settings) to 1.7 min (64 atoms, 180 k-points) on 16 vCPUs, summing to 3.0 min.", "r²SCAN relaxation (4 atoms, 1,056 k-points, 6 steps): 15 s on 4 vCPUs (Intel Xeon).", "r²SCAN relaxation, 3 runs: from 16 s (4 atoms, 5,760 k-points, 5 steps) to 12 min (64 atoms, 100 k-points, spin-polarised, 4 steps) on 16 vCPUs, summing to 18 min.", "r²SCAN single point with band energies (4 atoms, 1,200 k-points, bands at 876 k-points): 14 s on 4 vCPUs (Intel Xeon).", "The learned potential PET-OMat, relaxations of the shaken end members, with the choice of their supercell (64 atoms): 28 s on 4 vCPUs (AMD EPYC).", "icet and the learned potential PET-OMat, search for a special quasirandom structure, and its relaxation to start DFT from (64 atoms): 43 s on 4 vCPUs (AMD EPYC).", "Together these used 7.1 vCPU-hours.", "Its runs, timed or not, include those on its pure end members."]}}